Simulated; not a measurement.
{"material": "amorphous Ti₆₁Zr₃₉ oxide", "nominal_atomic_percent": {"O": 66.67, "Ti": 20.33, "Zr": 13.0}, "how_its_cells_were_made": "The learned potential PET-MAD-S 1.6 cooled 6 melts of about 100 atoms (starting temperature 3300 to 3900 K) at 73 to 85 K/ps, with its pressure corrected to DFT's, to 45% of their starting temperature, and then to 300 K in a few ps. VASP, in r²SCAN+rVV10 without spin, then relaxed each glass's atoms and volume at 0 K. Springs kept the hot anions from pairing. So fast a quench leaves more disorder than a real glass has, and the composition may really crystallise or unmix.", "cells": 6, "density": {"method": "The volume that VASP's r²SCAN+rVV10 gave after the learned potential's quench.", "known_error": "It was 4% from the measured density (root mean square) in 45 oxide glasses and dense films.", "g_per_cm3": 4.58}, "thermal_conductivity": {"method": "Calculated by the harmonic theory of Allen and Feldman, in r²SCAN+rVV10 without spin, by our plane-wave PAW DFT code. That relaxed each cell's atoms again at its volume, to 0.003 eV/Å, and found its force constants by perturbation theory, at 500 eV and Γ. They were interpolated to 4×4×4 wavevectors, with the long-ranged forces of the Born charges. A mode's diffusivity sums its couplings to the others by the heat flux, and we gave that sum's delta function a Gaussian's standard deviation of 1.2 meV, which is four spacings of the lower half of the modes. The modes have Bose–Einstein statistics, and the structure is frozen at every temperature. Anharmonicity, the long free paths of sound waves, any electrons' heat and a film's interfaces are left out.", "known_error": "It usually reads low, and it failed its check on films. For about 55 bulk oxide glasses at room temperature, it gave a median 0.8 of the measured value, and 0.65 to 1.1 for eight in ten. About a quarter of those were measured as diffusivities, which we multiplied by our own heat capacities. For 19 oxide and nitride films the median was 0.8 too, but that range was 0.5 to 1.6, and it predicted the changes between one laboratory's films no better than assuming none. In–Zn and In–Ga–Zn oxides read 0.45 to 0.75, and no oxide of Hf or Zr could be checked. Other temperatures are nearly unchecked, and the cold values can be much lower still, as Si₃N₄'s was at 100 K.", "numerical_tests": "In tests on three to fourteen oxide cells each, other k-points, a higher cutoff or HSE06 moved the value at 300 K by under 2%. Twice the atoms moved Al₂O₃'s by 2%, and SiO₂'s by −1 ± 8%. VASP's force constants, with our own sum, agreed within 3% in two cells.", "cautions": ["Some of these results are doubtful; see the notes after them."], "at_300_k_w_per_m_k": 1.12, "its_standard_error_over_the_cells": 0.02, "by_cell_at_300_k_w_per_m_k": {"1": 1.09, "2": 1.1, "3": 1.15, "4": 1.22, "5": 1.09, "6": 1.1}, "thermal_diffusivity_at_300_k_mm2_per_s": 0.43, "by_temperature_w_per_m_k": {"100 K": 0.505, "150 K": 0.741, "200 K": 0.913, "250 K": 1.04, "300 K": 1.12, "400 K": 1.23, "500 K": 1.3, "600 K": 1.33}, "notes_on_the_results": {"cautions": ["In cell 5, some interpolated modes away from Γ are imaginary, and are left out."]}}, "minimum_thermal_conductivity": {"method": "Cahill and Pohl's formula, for comparison, with the speeds of sound from Voigt's averages of VASP's r²SCAN+rVV10 elastic constants. For those a learned potential proposed how the ions follow a strain.", "known_error": "For about 75 oxides and nitrides, the value at 300 K was a median 1.0 times the measured one, and 0.7 to 1.6 for eight in ten. Such cells' Young's moduli average about a fifth under the measured ones, so the speeds are probably a tenth low.", "longitudinal_and_transverse_speeds_km_per_s": [6.27, 3.14], "at_300_k_w_per_m_k": 1.1, "at_high_temperature_w_per_m_k": 1.4}, "thermodynamics": {"method": "Our harmonic sums over the same r²SCAN+rVV10 modes of our DFT code, at constant volume.", "known_error": "They weren't checked against measurements. They leave out anharmonicity, expansion, the glass transition and the configurational entropy.", "heat_capacity_j_per_g_k": {"100 K": 0.207, "150 K": 0.336, "200 K": 0.438, "250 K": 0.514, "300 K": 0.57, "400 K": 0.642, "500 K": 0.683, "600 K": 0.708}, "vibrational_entropy_at_300_k_j_per_k_and_mole_of_atoms": 17.6, "zero_point_energy_mev_per_atom": 72.4}, "vibrations": {"method": "Our sums over the same harmonic r²SCAN+rVV10 modes and Allen–Feldman diffusivities of our DFT code, with the cells pooled. A participation ratio is 1 where all atoms share a mode's energy equally.", "known_error": "They weren't checked against measurements. In four cells of various glasses, VASP's wavenumbers agreed within about 5 cm⁻¹ (root mean square). So small a cell describes the lowest band poorly, and overstates a localised mode's participation ratio.", "columns": ["per cent of the modes", "their mean diffusivity in mm²/s", "per cent of the conductivity at 300 K", "their mean participation ratio at Γ", "per cent of the infrared intensity at Γ, by the Born charges of every cell"], "by_wavenumber_per_cm": {"0 to 50": [0.9, 1.422, 3.8, 0.17, 0.1], "50 to 100": [4.4, 0.719, 9.8, 0.31, 0.8], "100 to 150": [7.6, 0.555, 12.8, 0.34, 1.8], "150 to 200": [8.6, 0.49, 12.5, 0.42, 3.3], "200 to 250": [8.9, 0.442, 11.3, 0.45, 6.2], "250 to 300": [9.0, 0.42, 10.3, 0.47, 9.4], "300 to 350": [8.4, 0.384, 8.3, 0.47, 11.6], "350 to 400": [8.1, 0.363, 7.1, 0.47, 11.5], "400 to 450": [7.7, 0.347, 6.0, 0.43, 11.8], "450 to 500": [7.4, 0.319, 4.9, 0.42, 10.9], "500 to 550": [6.7, 0.303, 3.9, 0.37, 9.1], "550 to 600": [5.4, 0.296, 2.8, 0.34, 6.9], "600 to 650": [4.2, 0.293, 1.9, 0.31, 5.4], "650 to 700": [2.7, 0.297, 1.1, 0.31, 3.0], "700 to 750": [3.1, 0.333, 1.3, 0.28, 2.3], "750 to 800": [2.8, 0.324, 1.0, 0.25, 2.2], "800 to 850": [2.2, 0.308, 0.7, 0.18, 1.7], "850 to 900": [1.5, 0.233, 0.3, 0.11, 1.7], "900 to 950": [0.5, 0.199, 0.1, 0.05, 0.3], "950 to 1000": [0.1, 0.096, 0.0, null, 0.0]}}, "dielectric_response": {"method": "Perturbation theory in r²SCAN+rVV10 by our DFT code, on a shifted 2×2×2 mesh, with the ions' part from the harmonic modes at Γ. One soft mode can dominate that part in a cell, so these are medians over every cell.", "known_error": "These weren't themselves checked against measurements. In 356 oxide cells both constants were a median 2% above those of a method in VASP, whose static constant erred by about 25% against measured oxides. That one was 1.6 to 1.8 times too high for five of nine films with much La or Zr, and only 0.4 to 0.6 of the four highest measured constants, those of Nb₂O₅, SrTa₂O₆, LaLuO₃ and a bismuth borate.", "electronic_dielectric_constant": 5.21, "static_dielectric_constant": 28.4, "mean_born_charges_e": {"O": -2.62, "Ti": 5.1, "Zr": 5.5}}, "run_times": ["r²SCAN+rVV10 relaxation, perturbation theory with a field and Allen–Feldman sums in our DFT code, 6 runs (99 to 102 atoms): 505 to 611 s each on 16 vCPUs (AMD EPYC)."]}